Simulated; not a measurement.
{"formula": "Sr2Pd5Au12", "space_group": "R-3m", "property": "Bader charges", "method": {"name": "r²SCAN, with Bader's analysis of the density", "program": "our DFT code", "known_error": "In our tests on over 100 crystals, our DFT code's and VASP's mean charges of an element differed by 0.01 e in the median, and by about 0.3 e at most, in perchlorates, where our DFT code's match a calculation with all the electrons."}, "notes": ["A Bader charge is not an oxidation state: in a salt it's usually smaller, and in an alloy it also counts how the atoms share the space.", "Our own script averages the atoms' charges, and gives any maximum of the density on a bond between two like atoms of a non-metal or metalloid to those atoms.", "Electrons between the atoms, as in an electride, count as an atom's unless the density has a maximum there.", "The values leave out spin–orbit coupling."], "values": {"mean_charges_e": {"Sr": 1.51, "Pd": -0.04, "Au": -0.23}, "mean_basin_volumes_Å3": {"Sr": 18.3, "Pd": 16.6, "Au": 20.2}}, "structure": {"cell": {"a": 9.517, "c": 13.848}, "sites": [["Sr", "6c", 0, 0, 0.3331], ["Pd", "6c", 0, 0, 0.0992], ["Pd", "9d", 0.5, 0, 0.5], ["Au", "18f", 0.2999, 0, 0], ["Au", "18h", 0.1655, 0.8345, 0.1806]], "relaxed_in": "r²SCAN", "starting_structure": "a calculated one from the Alexandria database"}, "ground_state": {"method": "r²SCAN", "program": "our DFT code", "energy_above_hull_meV_per_atom": 10, "magnetic_order": "none"}, "run_times": {"this_property": ["Our DFT code, r²SCAN single point with Bader charges (19 atoms, 7×7×7 k-mesh): 45 s on 16 vCPUs (Intel Xeon)."]}}